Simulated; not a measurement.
{"formula": "SiC", "space_group": "P6_3mc", "property": "Seebeck coefficient against doping and temperature", "of": {"carriers": "electrons"}, "method": {"name": "Boltzmann equation at a constant relaxation time, on r²SCAN's bands with spin–orbit coupling", "program": "Our DFT code and BoltzTraP2 26.3.1"}, "notes": ["BoltzTraP2 interpolated the bands from 178 k-points that symmetry leaves distinct, and misses further points near the edges by about 1 meV.", "Each mass is that of one parabolic band with as many electrons and the same conductivity or Seebeck coefficient.", "The values without an axis are for grains of all orientations side by side.", "While one sign of carrier conducts, the coefficient depends on how the relaxation time changes with energy, and not on its length. The second set of values has scattering in proportion to the density of states, which in doped crystals missed measurements by more, nearly always falling short, and sometimes had the wrong sign.", "Doping only moves the Fermi level in the static crystal's bands, which is crude at 10²¹ per cm³. Phonon drag and polarons are left out, and whether the crystal can be so doped or so heated isn't calculated.", "The remaining notes are on the crystal's structure and ground state.", "The gap in r²SCAN is typically 20 to 30% too narrow, by our tests."], "caution": "Some of these results are doubtful; see the notes after them.", "structure": {"cell": {"a": 3.075, "c": 5.048}, "sites": [["Si", "2b", "1/3", "2/3", 0], ["C", "2b", "1/3", "2/3", 0.3758]], "relaxed_in": "r²SCAN", "starting_structure": "a measured one from the Crystallography Open Database"}, "values": {"net_doping_per_cm3": [1e+18, 1e+19, 1e+20, 1e+21], "seebeck_coefficient_microvolt_per_K": {"300 K": [-423, -230, -78, null], "600 K": [-512, -316, -138, null], "900 K": [-567, -370, -184, null]}, "seebeck_coefficient_with_scattering_by_density_of_states_microvolt_per_K": {"300 K": [-374, -188, -53, null], "600 K": [-466, -271, -102, null], "900 K": [-517, -320, -138, null]}, "seebeck_coefficient_by_axis_microvolt_per_K": {"a": {"300 K": [-423, -230, -78, null], "600 K": [-512, -316, -138, null], "900 K": [-568, -371, -185, null]}, "c": {"300 K": [-423, -230, -78, null], "600 K": [-512, -316, -138, null], "900 K": [-566, -369, -182, null]}}, "conductivity_over_relaxation_time_1e18_per_ohm_m_s": {"300 K": [0.079, 0.79, 7.8, null], "600 K": [0.078, 0.78, 7.7, null], "900 K": [0.077, 0.77, 7.6, null]}, "conductivity_over_relaxation_time_by_axis_1e18_per_ohm_m_s": {"a": {"300 K": [0.065, 0.65, 6.4, null], "600 K": [0.064, 0.64, 6.3, null], "900 K": [0.063, 0.63, 6.2, null]}, "c": {"300 K": [0.11, 1.1, 11, null], "600 K": [0.11, 1.1, 10, null], "900 K": [0.1, 1.0, 10, null]}}, "fermi_level_above_the_conduction_band_bottom_eV": {"300 K": [-0.06, 0.0, 0.13, null], "600 K": [-0.18, -0.05, 0.11, null], "900 K": [-0.32, -0.13, 0.08, null]}, "conductivity_mass_in_electron_masses": {"300 K": [0.36, 0.36, 0.36, null], "600 K": [0.36, 0.36, 0.37, null], "900 K": [0.37, 0.37, 0.37, null]}, "seebeck_mass_in_electron_masses": {"300 K": [0.58, 0.58, 0.58, null], "600 K": [0.58, 0.58, 0.58, null], "900 K": [0.59, 0.59, 0.6, null]}, "highest_power_factor_over_relaxation_time_1e10_W_per_m_K2_s": {"300 K": 5.2, "600 K": 15, "900 K": 45}, "doping_at_that_power_factor_per_cm3": {"300 K": 4e+19, "600 K": 8e+20, "900 K": 9e+20}, "seebeck_coefficient_at_that_power_factor_microvolt_per_K": {"300 K": -129, "600 K": -53, "900 K": -86}, "with_a_coefficient_of_at_least_100_microvolt_per_K": {"highest_power_factor_over_relaxation_time_1e10_W_per_m_K2_s": {"600 K": 15, "900 K": 30}, "doping_at_that_power_factor_per_cm3": {"600 K": 1e+20, "900 K": 4e+20}, "seebeck_coefficient_at_that_power_factor_microvolt_per_K": {"600 K": -130, "900 K": -101}}, "gap_of_these_bands_eV": 2.65}, "ground_state": {"method": "r²SCAN", "program": "our DFT code", "energy_above_hull_meV_per_atom": 0, "magnetic_order": "none"}, "notes_on_the_results": {"notes": ["The bands have a gap of 2.65 eV, against a gap of 2.65 eV without spin–orbit coupling.", "Within 0.3 eV of their bottom, the conduction bands have minima at K (2 valleys). Valleys with a barrier of under 15 meV between them count as one.", "A null Seebeck coefficient at one doping is where the Fermi level would lie over 0.5 eV beyond the gap, which wasn't calculated.", "The highest power factor is sought among the dopings of 10¹⁷ to 10²¹ per cm³ that give the coefficient the carriers' own sign, and leave the Fermi level within 0.5 eV of the gap. At 600 and 900 K it is still rising at one of those limits. At 600 and 900 K its coefficient is under 100 μV/K in size, so the carriers' own conduction of heat would leave a poor thermoelectric.", "The remaining notes are on the crystal's structure and ground state.", "Another structure of this formula is level with the crystal within the error of its estimate. The estimate rests on a stored DFT result in VASP's r²SCAN, shifted by a fit to the scale of our DFT code's r²SCAN. Only the shift depends on a structure that a learned potential relaxed."], "on_the_method": {"known_error": "In our only tests with gaps over 1 eV in r²SCAN, on three oxides and TiCoSb, whose gaps reach 2.2 eV, it fell short of all 14 measured coefficients, typically by a third."}}, "run_times": {"this_property": ["Our DFT code, r²SCAN+SOC single point with band energies, 3 runs (4 atoms, 320 k-points): from 6 s (bands at 30 k-points) to 18 s (bands at 95 k-points) on 4 vCPUs (Intel Xeon), summing to 35 s.", "BoltzTraP2, band interpolation and Boltzmann transport (4 atoms, 12 bands, 178 irreducible k-points): 15 s on 4 vCPUs (AMD EPYC).", "BoltzTraP2, band interpolation and search for valleys (4 atoms, 12 bands, 178 irreducible k-points): 8 s on 4 vCPUs (AMD EPYC).", "Together these used 3.9 vCPU-minutes."]}}